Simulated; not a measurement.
{"formula": "AgCuCdSiS4", "space_group": "I-4", "property": "point defect", "of": {"defect": "interstitial H"}, "method": {"name": "HSE06 supercell at one k-point, with the atoms held where r²SCAN left them after a search in PBEsol, and corrected for its size", "program": "VASP 6.6.1, with our DFT code for the band gap and the permittivities, and pydefect 0.10.1 for the correction", "known_error": "Hydrogen's levels were 0.09 eV from measured ones on average in eight semiconductors."}, "notes": ["Charges from +1 to −1 were calculated, in a supercell of 48 atoms whose images lie 10.3 Å apart. There, at one mean-value k-point, away from Γ, VASP relaxed eleven defect structures with PBEsol, and then, with r²SCAN, the best at each charge that the defect held. A relaxation stops, often at its first step in the second functional, once it is predicted to gain under 4 meV more in the first or 8 meV in the second, and that gain is counted. One that runs out of steps may have up to 50 meV left. The size correction (after Kumagai and Oba) uses a static permittivity of 8.5 to 9.9 by axis.", "Only its likeliest places were calculated, so a lower one may have been missed. Only the nearest neighbours are listed, so longer bonds may be left out.", "The remaining notes are on the crystal's structure and ground state.", "r²SCAN puts Cu's and Ag's filled d levels too high, so such a compound's gap is typically 0.6 to 1.1 eV too narrow, and can close."], "structure": {"cell": {"a": 5.555, "c": 10.663}, "sites": [["Ag", "2a", 0, 0, 0], ["Cu", "2b", 0, 0, 0.5], ["Cd", "2c", 0, 0.5, 0.25], ["Si", "2d", 0, 0.5, 0.75], ["S", "8g", 0.1992, 0.2644, 0.6291]], "relaxed_in": "r²SCAN", "starting_structure": "a calculated one from the Open Quantum Materials Database"}, "values": {"host_band_gap_eV": 2.12, "stable_charges": [1, -1], "transition_levels": [{"charges": "+1/-1", "above_valence_band_eV": 1.46, "below_conduction_band_eV": 0.65}]}, "ground_state": {"method": "r²SCAN", "program": "our DFT code", "energy_above_hull_meV_per_atom": 11, "magnetic_order": "none"}, "notes_on_the_results": {"notes": ["VASP then ran HSE06 on two of the defect's structures and on the perfect cell, with the atoms held. Those are the states that were stable in r²SCAN or might become so, and the hybrid hasn't tested any other charge. The valence-band top is the perfect cell's highest level, moved by r²SCAN's step from its k-point to the true top, and the gap of 2.1 eV is HSE06's by our DFT code.", "As the Fermi level rises through the gap, the defect's charge goes from +1 to −1. (+1/−1) lies 1.46 eV above the valence-band top and 0.65 eV below the conduction-band bottom. It takes more than one electron at once (negative U), and there the charge 0 lies 0.62 eV higher by a hydrogen-like estimate.", "Counting from the valence-band top, the study from r²SCAN's energies, in the same gap, has (+1/−1) at 1.43 eV.", "At a charge of +1, it has 1 S at 1.38 Å, and one Ag atom has moved 0.8 Å away from it. At a charge of −1, it has 1 Si at 1.51 Å."]}, "run_times": {"this_property": ["Our DFT code, r²SCAN single point (8 atoms, 4×4×4 k-mesh): 8 s on 4 vCPUs (AMD EPYC).", "Our DFT code, HSE06 single point with band energies (8 atoms, 5×5×5 k-mesh, bands at 1 k-point): 57 s on 16 vCPUs (AMD EPYC).", "Our DFT code, r²SCAN single point with band energies (8 atoms, 128 k-points, bands at 4 k-points): 10 s on 4 vCPUs (AMD EPYC).", "Our DFT code, r²SCAN DFPT Γ-point phonons, permittivity and Born charges with their ground state (8 atoms, 128 k-points, further k-points of its own for the field's response): 43 s on 16 vCPUs (AMD EPYC).", "pydefect, finite-size charge corrections, 16 runs: 2 to 3 s each on 4 vCPUs (AMD EPYC), summing to 39 s.", "Its runs, timed or not, include those on the perfect crystal, and the semilocal search for the defect's structures."]}}